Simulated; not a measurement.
{"what": "Modifying a surface, as before an etch: added N, on bare Al(110)", "coverage": "8 N atoms in the cell, which is 8.9 per nm², or 1 for each (1×1) cell of the unreconstructed face", "series": "The coverage changes, through 1, 2, 4, 6, 8, 12 and 16 in the cell.", "method": "Plane-wave PAW DFT in our DFT code, with a smooth cutoff centred on 570 eV, a shifted 3×4 mesh, a dipole correction, and Gaussian smearing of 0.2 eV, extrapolated to zero. Slabs and gases were relaxed in r²SCAN+rVV10. RPBE and rev-vdW-DF2 are single points on the r²SCAN+rVV10 structures and lattice, and of those only rev-vdW-DF2 has dispersion. The cell keeps the untreated lattice, so a modified layer can be strained. Energies have no zero-point, thermal or spin–orbit terms, and none is a barrier. Each slab's energy had a search for lower electronic states, spin-polarised ones included. Each gas is the lowest of a few shapes, in each functional's own lowest spin, which needn't be the measured ground state.", "starting_surface": "Al₆₄, over 90.0 Å². The slab was cut from the bulk crystal, with 8 atomic layers. The lowest 3 are held at the bulk's places.", "search": "Basin hopping with short anneals, on the learned potentials PET-MAD-XS and PET-MAD-S (1.6), which have no spin, tried 10,012 structures, with the added atoms on the surface, in its bonds and beneath it. From the lowest, 200 more were tried on another learned potential. The lowest structures at a lower coverage (repeated at other sites) and with other added elements were also tried here, first on a learned potential. The surface's own atoms could move, but none was added or lost. A structure didn't count if a molecule had come off, if two like added atoms had bonded, if one lay among the held atoms, or if it stood over 6 Å above the starting top. DFT calculated 20 of them and relaxed 3, with PET-MAD-S choosing the optimiser's steps. DFT ranked them without spin, apart from the few that had a search for lower states. The lowest in this cell needn't be the real surface's form, nor one that it can reach.", "known_errors": "This kind's check against measurements passed for structures, and missed for energies and levels. In r²SCAN+rVV10, 25 bond lengths of adatoms on metals, Si and Ge were off by a mean 1.3% (0.03 Å), and the commonest site was right in all 30 layers, though for I on Ni(100) the lowest structure was a rebuilt one, and not the measured overlayer. It overbound H, O, Cl and I on metals by a mean 12% of the bond to the free atom (0.41 eV in 14 cases, against a mark of 8%), and by 28% in the four with a halogen. On those 14, rev-vdW-DF2 erred by 12% and RPBE by 5%. They take the lowest calculated coverage, which can be below the measured one. In r²SCAN+rVV10, eight changes of a work function, ionisation energy or electron affinity were off by a mean 38% (0.51 eV, against a mark of 25%), and 11 of 12 measured signs were right. The largest error was 87% (2.6 eV), for O on diamond, where the search found a rebuilt layer that the real surface needn't have. Against nine measured enthalpies of reactions among main-group gases, the bare electronic energies were off by a mean 2% (0.16 eV) in r²SCAN+rVV10, 8% in RPBE, 5% in rev-vdW-DF2 and 2% in HSE06. Against four of tungsten's fluorides, which also lack spin–orbit coupling, r²SCAN+rVV10 overbound by a mean 7% (0.9 eV). Removal energies haven't been checked against measurements, and aren't etch rates. They can jump by several eV between coverages, with how well the hole heals. Of about 1,600 whose remaining atoms another calculation also reached, a fifth were over 10% lower with the rest in its lowest known form. RPBE's removal energies can be far below the others'. In one test each on Si, TiN and HfO₂, relaxing the slabs in RPBE at its own volume raised them by 1, 5 and 19% (up to 0.65 eV), which closed under a fifth of that difference. A second search, twice as hard and from another seed, ended over 0.05 eV a cell above or below the first in 3 of 78 plain overlayers, and in 33 of 76 rebuilt layers. Those 33 differed by a median 3% of the mean reaction energy (0.04 eV), and four by over 10%. On the same structures and one k-point, VASP differed from our DFT code by a mean 0.7% in both 173 reaction energies (0.01 eV) and 100 removal energies (0.03 eV). Lower structures can still have been missed. A rebuilt layer's shift of levels depends on the structure that its search ended in, which all the methods share. In 76 such layers a second search moved it by a mean 22% (0.24 eV) in r²SCAN+rVV10, and by up to 2 eV, with a change of sign. It moved 78 plain overlayers' shifts by a mean 4%, and seven of those by 0.05 to 0.5 eV.", "lowest_structure_in_r²SCAN+rVV10": "Back bonds broken in the cell: 31. Added atoms that lie beneath a neighbour: 3. Atoms other than H, N, O, S and halogens that lie over 1.2 Å from the starting places that they best match: 7 Al (up to 2.7 Å; 2 lifted by over 1.5 Å, and at most 2.3). New bonds among the surface's own atoms: 2 Al–Al.", "reaction_energies_eV (negative is downhill)": [{"reaction": "1/2 N₂(g) → N(surface)", "mean_from_the_starting_surface": {"r²SCAN+rVV10": -2.0, "RPBE": -1.37, "rev-vdW-DF2": -1.93}, "methods_on_its_sign": "they agree", "mean_from_6_to_8_in_the_cell": {"r²SCAN+rVV10": -2.24, "RPBE": -1.96, "rev-vdW-DF2": -2.38}}, {"reaction": "N(g) → N(surface)", "mean_from_the_starting_surface": {"r²SCAN+rVV10": -6.8, "RPBE": -6.43, "rev-vdW-DF2": -7.09}, "methods_on_its_sign": "they agree"}, {"reaction": "NH₃(g) → N(surface) + 3/2 H₂(g)", "mean_from_the_starting_surface": {"r²SCAN+rVV10": -1.01, "RPBE": -0.57, "rev-vdW-DF2": -1.09}, "methods_on_its_sign": "they agree"}], "taking_off_an_atom": {"about": "The energy to take one atom of the surface into the gas, alone or with ligands from within 5 Å. PET-MAD-S ranked up to 12 unlike atoms that have enough within that reach, mostly with only their own and the nearest others, and DFT relaxed what the easiest of those left behind. That had no further search, so each value is an upper bound on its reaction's energy in this cell. A lone atom was taken from a modified site. Bonds and moves are net changes, since a like atom can drop into the hole. Only these products were tried.", "from_this_surface": [{"leaves_as": "Al(g)", "its_unpaired_electrons_in_r²SCAN+rVV10": 1, "energy_eV": {"r²SCAN+rVV10": 4.08, "RPBE": 3.36, "rev-vdW-DF2": 3.59}, "methods_on_the_sign": "they agree", "bonds_cut": {"Al–Al": 9, "Al–N": 1}, "atoms_tried": 12, "largest_move_of_the_rest_Å": 0.38}], "from_the_starting_surface": [{"leaves_as": "Al(g)", "its_unpaired_electrons_in_r²SCAN+rVV10": 1, "energy_eV": {"r²SCAN+rVV10": 3.92, "RPBE": 3.27, "rev-vdW-DF2": 3.48}, "methods_on_the_sign": "they agree", "bonds_cut": {"Al–Al": 7}, "atoms_tried": 3, "largest_move_of_the_rest_Å": 0.09}]}, "the_modified_layer": {"about": "All in r²SCAN+rVV10, as means over each group. For the surface's own atoms, two numbers are the values before and after the modification. Bonds are judged by distance. A back bond joins two of the starting surface's atoms, other than H and terminal groups, and counts as broken once it's 25% longer or another atom has gone into it. ICOHP (more negative for a stronger covalent bond, and not a bond energy) and the bond order ICOBI come from our DFT code's own, still provisional projection, and compare only between bonds of the same elements. Bader's charges are left out where their basins are in doubt. Löwdin's depend on the projection, and show only trends.", "added_atoms": [{"atoms": "3 N, bonded to 4 Al, with at least one of those over 0.6 Å above it", "height_over_those_Å": 0.4, "Bader_charge_e": -2.59, "Löwdin_charge_e": -1.0, "N–Al": {"length_Å": 1.925, "range_Å": [1.84, 2.03], "ICOHP_eV": -5.13, "ICOBI": 0.61}}, {"atoms": "3 N, bonded to 3 Al", "height_over_those_Å": 0.37, "Bader_charge_e": -2.45, "Löwdin_charge_e": -1.04, "N–Al": {"length_Å": 1.816, "range_Å": [1.79, 1.85], "ICOHP_eV": -6.59, "ICOBI": 0.83}}, {"atoms": "2 N, bonded to 4 Al", "height_over_those_Å": 0.41, "Bader_charge_e": -2.59, "Löwdin_charge_e": -0.99, "N–Al": {"length_Å": 1.937, "range_Å": [1.86, 2.1], "ICOHP_eV": -5.11, "ICOBI": 0.61}}], "lowest_and_highest_added_atom_over_the_starting_top_Å": [0.1, 1.52], "mean_distance_to_the_nearest_like_added_atom_Å": {"N": 3.12}, "the_surface's_atoms": [{"atoms": "5 Al, bonded to 1 N of the added atoms", "rise_Å": 0.07, "Bader_charge_e": [0.06, null], "change_of_Löwdin_charge_e": 0.18, "back_bonds_an_atom": {"before": 11.2, "kept": 9.2, "broken": 2.0, "new": {"Al": 0.2}}, "kept_back_bonds": {"to": "Al", "length_Å": [2.822, 2.831], "ICOHP_eV": [-1.74, -1.74], "ICOBI": [0.25, 0.242]}}, {"atoms": "5 Al, bonded to 2 N of the added atoms", "rise_Å": 0.48, "Bader_charge_e": [-0.07, null], "change_of_Löwdin_charge_e": 0.63, "back_bonds_an_atom": {"before": 7.0, "kept": 4.4, "broken": 2.6, "new": {"Al": 0.6}}, "kept_back_bonds": {"to": "Al", "length_Å": [2.789, 2.946], "ICOHP_eV": [-2.19, -1.42], "ICOBI": [0.368, 0.209]}}, {"atoms": "1 lifted Al, bonded to 2 N of the added atoms", "rise_Å": 1.5, "Bader_charge_e": [0.07, 1.76], "change_of_Löwdin_charge_e": 0.56, "back_bonds_an_atom": {"before": 11.0, "kept": 5.0, "broken": 6.0}, "kept_back_bonds": {"to": "Al", "length_Å": [2.812, 2.927], "ICOHP_eV": [-1.84, -1.61], "ICOBI": [0.269, 0.252]}}, {"atoms": "3 Al, bonded to 3 N of the added atoms", "rise_Å": 0.78, "Bader_charge_e": [-0.07, 2.38], "change_of_Löwdin_charge_e": 1.03, "back_bonds_an_atom": {"before": 7.0, "kept": 4.0, "broken": 3.0}, "kept_back_bonds": {"to": "Al", "length_Å": [2.791, 2.928], "ICOHP_eV": [-2.26, -0.86], "ICOBI": [0.378, 0.089]}}, {"atoms": "1 lifted Al, bonded to 3 N of the added atoms", "rise_Å": 2.29, "Bader_charge_e": [0.07, 2.43], "change_of_Löwdin_charge_e": 1.08, "back_bonds_an_atom": {"before": 11.0, "kept": 5.0, "broken": 6.0}, "kept_back_bonds": {"to": "Al", "length_Å": [2.786, 3.045], "ICOHP_eV": [-2.03, -0.61], "ICOBI": [0.317, 0.051]}}], "broken_back_bonds_in_the_cell": 31}, "levels_eV": {"work_function_before_and_after": {"r²SCAN+rVV10": [4.18, 3.4], "RPBE": [4.03, 3.26], "rev-vdW-DF2": [4.26, 3.58]}, "its_change": {"r²SCAN+rVV10": -0.78, "RPBE": -0.77, "rev-vdW-DF2": -0.68}}, "other_structures": {"others_that_r²SCAN+rVV10_relaxed_to_within_0.01_to_0.2_eV_a_cell": 2, "some_with_other_sites_or_bonds (which needn't be the next lowest)": [{"r²SCAN+rVV10_energy_above_this_one_eV_a_cell": 0.08, "added_atoms": "6 N bonded to 4 Al; 2 N bonded to 3 Al. Broken bonds of the surface's own: 28. New ones: 2."}]}, "structure": {"about": "Relaxed in r²SCAN+rVV10, in Cartesian Å, and without its 40 deepest atoms.", "cell": [[11.281, 0.0, 0.0], [0.0, 7.977, 0.0], [0.0, 0.0, 29.0]], "added": ["N 8.57 7.88 13.33", "N 5.41 0.50 13.03", "N 4.35 3.47 12.66", "N 7.47 2.72 12.47", "N 9.79 5.13 12.32", "N 6.66 5.70 12.28", "N 10.56 2.10 12.12", "N 2.41 1.06 11.92"], "others": ["Al 10.06 6.87 12.99", "Al 6.86 7.40 12.95", "Al 5.67 2.27 12.78", "Al 8.90 1.55 12.73", "Al 3.85 7.81 12.31", "Al 4.82 5.17 12.22", "Al 8.04 4.46 12.10", "Al 0.55 0.58 11.99", "Al 2.70 2.97 11.99", "Al 0.00 3.89 11.98", "Al 7.28 2.17 10.45", "Al 9.84 5.82 10.41", "Al 1.35 5.89 10.41", "Al 6.77 6.04 10.32", "Al 10.03 2.01 10.24", "Al 3.92 6.27 10.02", "Al 2.62 0.82 9.95", "Al 5.59 0.32 9.32", "Al 2.79 3.78 9.23", "Al 8.45 7.95 9.22", "Al 0.03 7.91 9.14", "Al 5.55 3.97 9.07", "Al 8.40 4.06 9.04", "Al 11.27 3.99 8.98"]}, "run_times": ["r²SCAN+rVV10 relaxation of the starting surface in our DFT code, with other functionals' single points (64 atoms): 290 s on 16 vCPUs (AMD EPYC).", "r²SCAN+rVV10 relaxations of a gas in our DFT code, with other functionals' single points, 5 runs (1 to 4 atoms): 29 to 1,029 s each on 8 vCPUs (AMD EPYC, Intel Xeon).", "relaxations with the treatment undone, on the learned potential PET-MAD-S (1.6): 38 s on 32 vCPUs (Intel Xeon).", "r²SCAN+rVV10 relaxations of the surfaces that products leave behind, in our DFT code, with other functionals' single points, 2 runs (63 to 71 atoms): 539 to 573 s each on 32 vCPUs (AMD EPYC, AMD EPYC 9755).", "basin hopping on the learned potentials PET-MAD-XS and PET-MAD-S (1.6), 2 runs (72 atoms): 1,654 to 2,015 s each on 16 vCPUs (AMD EPYC).", "random changes to structures, with no calculation: 7 s on 4 vCPUs (Intel Xeon).", "relaxations with a learned potential, and not DFT, 3 runs (72 atoms): 1 to 21 s each on one shared H100.", "r²SCAN+rVV10 relaxations of a coverage's candidates in our DFT code, with other functionals' single points (72 atoms): 1,816 s on 32 vCPUs (Intel Xeon)."]}